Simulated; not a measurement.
{"subject": "Diffusion of Se along the Σ11 (113)[1-10] symmetric tilt boundary of Ir (fcc)", "series": ["Solutes and the host's own atoms diffusing along the Σ11 (113)[1-10] symmetric tilt boundary of Ir (fcc), in which the moving element changes", "Diffusion of Se along grain boundaries of Ir (fcc), in which the boundary changes", "Diffusion of Se along the Σ11 (113)[1-10] symmetric tilt boundary of metals, in which the host changes"], "method": "Plane-wave PAW r²SCAN, at a cutoff of 570 eV, with no spin–orbit coupling, zero-point energy, tunnelling or entropy. The periodic cell has 154 sites and one defect, 9.0 Å from its images. Its size is fixed, as are the atoms at its second boundary, 12.9 Å away. The perfect crystal's cell has 108 sites, and meshes that are about as dense. A learned potential proposed the defect's forms and the hops between them, some of several atoms at once, within about 4.5 Å of the boundary. An optimiser of ours then relaxed on r²SCAN's forces the forms that might be lowest, and the forms and saddles of the lowest routes, aiming at 0.03 eV/Å, on 4 k-points and with a Gaussian smearing of 0.25 eV. Those runs had no spin. It passed by those of the host's hops that the potential, corrected by the case's DFT results, put about 0.3 eV or more under their route's top. Hops in which atoms pass from site to site in a ring round the cell were left out. Each relaxed hop was traced from end to end, in steps that move no atom by more than about 1 Å, so a short one may have no points but its ends and its top. No frequencies were calculated. Each energy is a single point on 28 k-points, with a search for lower electronic states, extrapolated from a smearing of 0.15 eV. There the program solves a few k-points and interpolates to the rest, and the search's trials take a coarser mesh. The other methods are such single points on r²SCAN's deciding structures, on 28 k-points, scaled to their own volume of Ir: PBEsol (330 eV, lengths × 0.9959) and RPBE (330 eV, lengths × 1.011). Lengths, charges and moments are r²SCAN's. A route is a chain of hops that carries Se on without end, at least partly along the named direction, and its migration barrier is its highest point over that defect's lowest form. A guest and its vacancy or extra atom travel together, within about half the cell's width, so routes on which they part are left out. Each activation energy counts from the lowest state in its own cell, so where the boundary binds the mover it can have a higher one than the crystal and still carry more. An activation energy adds the cost of forming that defect from the lowest state of Se in the same cell, with the host's atoms taken from or given to the perfect crystal.", "known_errors": "In random cases without a gap, a second search, twice as hard and on another potential, changed the easiest direction's value by 0.03 eV on average (2% of the mean value), and by over 0.1 eV in 4 of 32, and the other direction's by 0.02 eV on average (1% of the mean value), and by over 0.1 eV in 3 of 32. In tests, mostly of metals' grain boundaries, a new search in a cell of about twice the area changed the easiest direction's value by 0.15 eV on average (8% of the mean value), and by over 0.1 eV in 7 of 12, and the other direction's by 0.13 eV on average (6% of the mean value), and by over 0.1 eV in 3 of 11. One ordered boundary or interface at 0 K isn't a real one, which is more disordered and has many routes.", "lab_check": "This sort missed its lab check, of activation energies in metals. Differences between guests in one metal were off by 0.41 eV, or 148% of their measured size. Differences between metals' self-diffusion were off by 0.50 eV, or 54% of their measured size. Most guests' measurements are of the triple product, which includes segregation, and were compared with the route's top over the guest in the perfect crystal. The median of three of our higher-energy boundaries stood for a polycrystal. Each was taken in its easiest direction, though a real polycrystal needs the harder ones too.", "clean_boundary": {"method": "r²SCAN", "crystal": "fcc", "sigma": 11, "disorientation_deg": 50.48, "energy_J_m2": 0.605, "excess_volume_A": 0.13, "work_of_separation_J_m2": 5.66, "roomiest_hole_radius_A": 2.08, "roomiest_hole_radius_in_the_bulk_A": 1.92, "repeat_in_coincidence_cells": 1, "found_by": "A search of 2,755 trials on interatomic potentials, ranked by the learned PET-MAD, varied the grains' slide, the boundary's number of atoms and its repeat, at the crystal's composition. r²SCAN relaxed the lowest candidates, and this is the lowest of those that ended soundly, or the simplest that ties with it."}, "in_the_perfect_crystal": [{"defect": "Se on a site", "searched": {"PET-MAD": {"starts": 5, "forms": 1}, "r²SCAN": {"forms": 1}}, "forms": [{"form": "A", "Se": {"neighbours_A": {"Ir": [2.56, 2.57, 2.58, 2.59, 2.75, 2.76, 2.78, 2.8, 2.94, 2.94, 2.96, 2.97]}, "next_atom_beyond_those_A": 3.57, "Voronoi_volume_A3": 14.7, "from_the_nearest_Ir_site_A": 0.28, "Bader_charge_e": 0.15}, "over_the_lowest_form_eV": {"r²SCAN": 0.0}}], "lowest_form_over_the_lowest_state_of_Se_here_eV": {"r²SCAN": 0.0, "PBEsol": 0.0, "RPBE": 0.0}}, {"defect": "Se in place of Ir, with one Ir vacancy", "searched": {"PET-MAD": {"starts": 20, "forms": 6, "paths": 14}, "r²SCAN": {"forms": 1, "paths": 2}}, "forms": [{"form": "A", "Se": {"neighbours_A": {"Ir": [2.49, 2.49, 2.49, 2.49]}, "next_atom_beyond_those_A": 2.83, "Voronoi_volume_A3": 17.0, "from_the_nearest_Ir_site_A": 0.64, "Bader_charge_e": 0.1}, "emptiest_Ir_site_before_it_was_emptied": {"neighbours_A": {"Ir": [2.72, 2.72, 2.72, 2.72, 2.72, 2.72, 2.72, 2.72, 2.72, 2.72, 2.72, 2.72]}, "next_atom_beyond_those_A": 3.84, "Voronoi_volume_A3": 14.2}, "nearest_atom_to_that_site_now_A": 2.08, "Se_to_that_A": 2.08, "over_the_lowest_form_eV": {"r²SCAN": 0.0}}], "lowest_form_over_the_lowest_state_of_Se_here_eV": {"r²SCAN": 0.75, "PBEsol": 1.11, "RPBE": 0.81}, "main_hops": [{"hop": 1, "between_forms": ["A", "A"], "atoms_that_move_A": [["Se", 1.44]], "Se_at_the_top": {"neighbours_A": {"Ir": [2.4, 2.4, 2.4, 2.4]}, "next_atom_beyond_those_A": 3.06, "Voronoi_volume_A3": 17.7, "Bader_charge_e": 0.08}, "top_over_its_two_ends_eV": {"r²SCAN": [0.25, 0.25]}, "top_over_the_lowest_form_eV": {"r²SCAN": 0.25}}, {"hop": 2, "between_forms": ["A", "A"], "atoms_that_move_A": [["Ir", 2.73]], "Ir_at_the_top": {"neighbours_A": {"Se": [2.34], "Ir": [2.5, 2.53, 2.69, 2.7, 2.7]}, "next_atom_beyond_those_A": 3.34, "Voronoi_volume_A3": 18.0, "Bader_charge_e": 0.06}, "top_over_its_two_ends_eV": {"r²SCAN": [2.37, 2.37]}, "top_over_the_lowest_form_eV": {"r²SCAN": 2.37}}], "lowest_route_in_any_direction": {"hops_in_a_repeat": 4, "repeat_A": 2.72, "highest_hop": 2, "migration_barrier_eV": {"r²SCAN": 2.37, "PBEsol": 2.47, "RPBE": 2.26}}}, {"defect": "Se as an interstitial, or on a site beside an interstitial Ir atom", "not_calculated": "The learned potential put this defect's forms, and any routes that it found, over 1 eV above another's."}], "at_the_boundary": [{"defect": "Se on a site", "searched": {"PET-MAD": {"starts": 20, "forms": 4}, "r²SCAN": {"forms": 2}}, "forms": [{"form": "A", "Se": {"height_A": 1.17, "neighbours_A": {"Ir": [2.46, 2.55, 2.55, 2.57, 2.76, 2.76, 2.88, 2.88, 3.0, 3.01, 3.01]}, "next_atom_beyond_those_A": 3.67, "Voronoi_volume_A3": 15.3, "from_the_nearest_Ir_site_A": 0.32, "Bader_charge_e": 0.09}, "over_the_lowest_form_eV": {"r²SCAN": 0.0}}], "lowest_form_over_the_lowest_state_of_Se_here_eV": {"r²SCAN": 0.0, "PBEsol": 0.0, "RPBE": 0.0}}, {"defect": "Se in place of Ir, with one Ir vacancy", "searched": {"PET-MAD": {"starts": 103, "forms": 87, "paths": 456}, "r²SCAN": {"forms": 9, "paths": 6, "further_tops_looked_at": 15}}, "forms": [{"form": "A", "Se": {"height_A": 0.01, "neighbours_A": {"Ir": [2.46, 2.53, 2.55, 2.55, 2.66]}, "next_atom_beyond_those_A": 3.24, "Voronoi_volume_A3": 18.6, "from_the_nearest_Ir_site_A": 1.36, "Bader_charge_e": 0.09}, "emptiest_Ir_site_before_it_was_emptied": {"height_A": 1.29, "neighbours_A": {"Ir": [2.58, 2.67, 2.67, 2.67, 2.67, 2.68, 2.72, 2.72, 2.76, 2.76, 2.8]}, "next_atom_beyond_those_A": 3.75, "Voronoi_volume_A3": 14.6}, "nearest_atom_to_that_site_now_A": 1.38, "Se_to_that_A": 1.38, "over_the_lowest_form_eV": {"r²SCAN": 0.0}}, {"form": "B", "Se": {"height_A": 0.86, "neighbours_A": {"Ir": [2.43, 2.45, 2.46, 2.47, 2.74, 2.9, 2.9]}, "next_atom_beyond_those_A": 3.29, "Voronoi_volume_A3": 17.4, "from_the_nearest_Ir_site_A": 1.43, "Bader_charge_e": 0.06}, "emptiest_Ir_site_before_it_was_emptied": {"height_A": 1.29, "neighbours_A": {"Ir": [2.58, 2.67, 2.67, 2.67, 2.67, 2.68, 2.72, 2.72, 2.76, 2.76, 2.8]}, "next_atom_beyond_those_A": 3.75, "Voronoi_volume_A3": 14.6}, "nearest_atom_to_that_site_now_A": 1.44, "Se_to_that_A": 1.44, "over_the_lowest_form_eV": {"r²SCAN": 0.08}}, {"form": "C", "Se": {"height_A": 0.42, "neighbours_A": {"Ir": [2.41, 2.43, 2.43]}, "next_atom_beyond_those_A": 2.85, "Voronoi_volume_A3": 18.3, "from_the_nearest_Ir_site_A": 0.89, "Bader_charge_e": 0.06}, "emptiest_Ir_site_before_it_was_emptied": {"height_A": 1.29, "neighbours_A": {"Ir": [2.58, 2.67, 2.67, 2.67, 2.67, 2.68, 2.72, 2.72, 2.76, 2.76, 2.8]}, "next_atom_beyond_those_A": 3.75, "Voronoi_volume_A3": 14.6}, "nearest_atom_to_that_site_now_A": 1.9, "Se_to_that_A": 1.9, "over_the_lowest_form_eV": {"r²SCAN": 0.38}}, {"form": "D", "Se": {"height_A": 0.54, "neighbours_A": {"Ir": [2.41, 2.48, 2.53, 2.63, 2.86, 3.02]}, "next_atom_beyond_those_A": 3.09, "Voronoi_volume_A3": 17.8, "from_the_nearest_Ir_site_A": 0.71, "Bader_charge_e": 0.07}, "emptiest_Ir_site_before_it_was_emptied": {"height_A": 2.34, "neighbours_A": {"Ir": [2.67, 2.67, 2.68, 2.72, 2.72, 2.74, 2.74, 2.74, 2.74, 2.74, 2.75, 2.75]}, "next_atom_beyond_those_A": 3.82, "Voronoi_volume_A3": 14.3}, "nearest_atom_to_that_site_now_A": 2.07, "Se_to_that_A": 2.07, "over_the_lowest_form_eV": {"r²SCAN": 0.71}}, {"form": "E", "Se": {"height_A": 1.1, "neighbours_A": {"Ir": [2.41, 2.46, 2.62, 2.63, 2.73, 2.77, 2.8, 2.93, 2.94, 3.04, 3.07]}, "next_atom_beyond_those_A": 3.61, "Voronoi_volume_A3": 15.2, "from_the_nearest_Ir_site_A": 0.37, "Bader_charge_e": 0.1}, "emptiest_Ir_site_before_it_was_emptied": {"height_A": 1.29, "neighbours_A": {"Ir": [2.58, 2.67, 2.67, 2.67, 2.67, 2.68, 2.72, 2.72, 2.76, 2.76, 2.8]}, "next_atom_beyond_those_A": 3.75, "Voronoi_volume_A3": 14.6}, "nearest_atom_to_that_site_now_A": 2.5, "Se_to_that_A": 3.39, "over_the_lowest_form_eV": {"r²SCAN": 1.02}}, {"form": "F", "Se": {"height_A": 1.13, "neighbours_A": {"Ir": [2.44, 2.46, 2.53, 2.57, 2.62, 2.84, 2.96, 2.99, 3.01, 3.09, 3.14]}, "next_atom_beyond_those_A": 3.49, "Voronoi_volume_A3": 15.3, "from_the_nearest_Ir_site_A": 0.45, "Bader_charge_e": 0.07}, "emptiest_Ir_site_before_it_was_emptied": {"height_A": 0.0, "neighbours_A": {"Ir": [2.72, 2.72, 2.74, 2.74, 2.74, 2.74, 2.76, 2.76, 2.76, 2.76, 2.8, 2.8]}, "next_atom_beyond_those_A": 3.9, "Voronoi_volume_A3": 15.0}, "nearest_atom_to_that_site_now_A": 2.7, "Se_to_that_A": 3.47, "over_the_lowest_form_eV": {"r²SCAN": 1.19}}], "lowest_form_over_the_lowest_state_of_Se_here_eV": {"r²SCAN": 0.44, "PBEsol": 0.77, "RPBE": 0.5}, "main_hops": [{"hop": 1, "between_forms": ["E", "A"], "atoms_that_move_A": [["Ir", 2.64], ["Se", 1.12]], "Se_at_the_top": {"height_A": 0.73, "neighbours_A": {"Ir": [2.4, 2.4, 2.57, 2.69, 2.71, 2.91, 2.95]}, "next_atom_beyond_those_A": 3.1, "Voronoi_volume_A3": 16.3, "Bader_charge_e": 0.17}, "top_over_its_two_ends_eV": {"r²SCAN": [0.92, 1.94]}, "top_over_the_lowest_form_eV": {"r²SCAN": 1.94}}, {"hop": 2, "between_forms": ["B", "F"], "atoms_that_move_A": [["Ir", 2.85], ["Se", 1.21]], "Se_at_the_top": {"height_A": 1.09, "neighbours_A": {"Ir": [2.36, 2.49, 2.5, 2.51, 2.56]}, "next_atom_beyond_those_A": 2.9, "Voronoi_volume_A3": 15.8, "Bader_charge_e": 0.07}, "top_over_its_two_ends_eV": {"r²SCAN": [2.8, 1.68]}, "top_over_the_lowest_form_eV": {"r²SCAN": 2.88}}, {"hop": 3, "between_forms": ["D", "C"], "atoms_that_move_A": [["Ir", 2.71]], "Ir_at_the_top": {"height_A": 1.4, "neighbours_A": {"Se": [2.34], "Ir": [2.5, 2.53, 2.67, 2.77, 2.98]}, "next_atom_beyond_those_A": 3.15, "Voronoi_volume_A3": 18.3, "Bader_charge_e": 0.03}, "top_over_its_two_ends_eV": {"r²SCAN": [2.22, 2.55]}, "top_over_the_lowest_form_eV": {"r²SCAN": 2.93}}], "lowest_route_along_[1-10]": {"hops_in_a_repeat": 5, "repeat_A": {"[1-10]": 2.72, "[33-2]": 0.0}, "highest_hop": 1, "migration_barrier_eV": {"r²SCAN": 1.94, "PBEsol": 1.92, "RPBE": 1.73}}, "lowest_route_along_[33-2]": {"hops_in_a_repeat": 9, "repeat_A": {"[1-10]": 1.36, "[33-2]": 4.51}, "highest_hop": 3, "migration_barrier_eV": {"r²SCAN": 2.93, "PBEsol": 2.99, "RPBE": 2.74}}}, {"defect": "Se as an interstitial, or on a site beside an interstitial Ir atom", "not_calculated": "The learned potential put this defect's forms, and any routes that it found, over 1 eV above another's."}], "result": {"in the perfect crystal": {"carried_in_r²SCAN_by": "Se in place of Ir, with one Ir vacancy", "activation_energy_eV": {"r²SCAN": 3.12, "PBEsol": 3.58, "RPBE": 3.07}}, "along [1-10]": {"carried_in_r²SCAN_by": "Se in place of Ir, with one Ir vacancy", "activation_energy_eV": {"r²SCAN": 2.38, "PBEsol": 2.69, "RPBE": 2.23}}, "along [33-2]": {"carried_in_r²SCAN_by": "Se in place of Ir, with one Ir vacancy", "activation_energy_eV": {"r²SCAN": 3.37, "PBEsol": 3.76, "RPBE": 3.24}}, "segregation_energy_eV_negative_if_bound": {"r²SCAN": -0.92, "PBEsol": -0.87, "RPBE": -0.8}, "easiest_top_over_the_lowest_state_in_the_perfect_crystal_eV": {"r²SCAN": 1.47, "PBEsol": 1.82, "RPBE": 1.43}, "easiest_direction_less_the_perfect_crystal_eV": {"r²SCAN": -0.74, "PBEsol": -0.89, "RPBE": -0.84}, "agreement": "The methods agree on the sign. In r²SCAN, PBEsol and RPBE the activation energy is lower along the boundary. They span 0.15 eV, or 17% of the largest.", "with_the_segregation_energy_counted": {"about": "That difference plus the segregation energy is the change in the activation energy of the flux of Se, while it's dilute and in equilibrium with the perfect crystal. A strongly bound one soon fills its sites, and then gains less.", "easiest_direction_less_the_perfect_crystal_eV": {"r²SCAN": -1.65, "PBEsol": -1.76, "RPBE": -1.64}, "agreement": "The methods agree on the sign. In r²SCAN, PBEsol and RPBE that flux has a lower activation energy along the boundary. They span 0.12 eV, or 7% of the largest."}, "log10_rates": {"about": "The common logarithm of (kT/h) exp(−E/kT), per second, with that activation energy as E. The prefactor is assumed, and entropies and correlation are left out, so it may be off by a few powers of ten.", "at_100_C": {"easiest direction": {"r²SCAN": -19.3, "PBEsol": -23.4, "RPBE": -17.2, "spread": 6.2}, "perfect crystal": {"r²SCAN": -29.2, "PBEsol": -35.5, "RPBE": -28.6, "spread": 6.9}}, "at_400_C": {"easiest direction": {"r²SCAN": -4.7, "PBEsol": -7.0, "RPBE": -3.5, "spread": 3.5}, "perfect crystal": {"r²SCAN": -10.2, "PBEsol": -13.7, "RPBE": -9.8, "spread": 3.9}}}}, "structures": {"of": "Se in place of Ir, with one Ir vacancy, at the boundary, relaxed in r²SCAN", "cell_A": [[9.5158, -4.5086, 0.0], [0.0, 9.0173, 0.0], [0.0, 0.0, 25.7641]], "boundary_at_z_A": 12.88, "symbols": "Ir Ir Ir Ir Ir Ir Ir Ir Ir Ir Ir Ir Ir Ir Ir Ir Ir Ir Ir Ir Ir Ir Ir Ir Ir Ir Ir Ir Ir Ir Ir Ir Ir Ir Ir Ir Ir Ir Ir Ir Ir Ir Ir Ir Ir Ir Ir Ir Ir Ir Ir Ir Ir Ir Ir Ir Ir Ir Ir Ir Ir Ir Ir Ir Ir Ir Ir Ir Ir Ir Ir Ir Ir Ir Ir Ir Ir Ir Ir Ir Ir Ir Ir Ir Ir Ir Ir Ir Ir Ir Ir Ir Ir Ir Ir Ir Ir Ir Ir Ir Ir Ir Ir Ir Ir Ir Ir Ir Ir Ir Ir Ir Ir Ir Ir Ir Ir Ir Ir Ir Ir Ir Ir Ir Ir Ir Ir Ir Ir Ir Ir Ir Ir Ir Ir Ir Ir Ir Ir Ir Ir Ir Ir Ir Ir Ir Ir Ir Ir Ir Ir Ir Se", "lowest_form_A": [[0.68, 2.23, 0.0], [2.04, 0.2, 1.29], [2.04, 0.2, 24.47], [2.04, 6.74, 0.0], [3.4, 4.71, 1.29], [3.4, 4.71, 24.47], [3.4, 2.23, 0.0], [4.76, 0.2, 1.29], [4.76, 0.2, 24.47], [4.76, 6.74, 0.0], [6.12, 4.71, 1.29], [6.12, 4.71, 24.47], [6.12, 2.23, 0.0], [7.48, 0.2, 1.29], [7.48, 0.2, 24.47], [7.48, 6.74, 0.0], [8.84, 4.71, 1.29], [8.84, 4.71, 24.47], [8.84, 2.23, 0.0], [10.2, 0.2, 1.29], [10.2, 0.2, 24.47], [2.04, 2.67, 2.34], [0.68, 0.62, 3.56], [3.4, 3.07, 4.69], [2.04, 1.03, 5.87], [2.03, 3.49, 7.02], [0.69, 1.45, 8.19], [3.38, 3.88, 9.32], [2.04, 1.85, 10.54], [3.5, 2.09, 12.88], [2.04, 1.85, 15.23], [3.38, 3.88, 16.44], [0.68, 1.45, 17.57], [2.04, 3.49, 18.74], [2.04, 1.02, 19.9], [3.4, 3.07, 21.07], [0.68, 0.62, 22.21], [2.04, 2.67, 23.42], [3.4, 7.18, 2.35], [2.04, 5.13, 3.56], [4.76, 7.58, 4.7], [3.4, 5.53, 5.87], [3.4, 7.99, 7.02], [2.04, 5.95, 8.22], [4.76, 8.4, 9.32], [3.39, 6.37, 10.51], [3.41, 8.81, 11.58], [4.76, 6.79, 12.88], [3.41, 8.81, 14.18], [3.39, 6.36, 15.26], [4.76, 8.4, 16.44], [2.03, 5.95, 17.54], [3.4, 7.99, 18.75], [3.4, 5.53, 19.89], [4.76, 7.58, 21.06], [2.04, 5.13, 22.2], [3.4, 7.18, 23.42], [4.76, 2.67, 2.34], [3.4, 0.62, 3.56], [6.11, 3.07, 4.71], [4.76, 1.02, 5.86], [4.76, 3.48, 7.02], [3.39, 1.44, 8.18], [6.1, 3.89, 9.33], [4.74, 1.85, 10.51], [4.69, 4.32, 11.58], [6.14, 2.26, 12.88], [4.7, 4.32, 14.18], [4.74, 1.85, 15.25], [6.11, 3.89, 16.43], [3.39, 1.44, 17.58], [4.76, 3.48, 18.74], [4.76, 1.02, 19.9], [6.11, 3.07, 21.05], [3.4, 0.62, 22.21], [4.76, 2.67, 23.42], [6.12, 7.18, 2.35], [4.76, 5.13, 3.56], [7.49, 7.58, 4.71], [6.12, 5.53, 5.87], [6.12, 7.99, 7.02], [4.76, 5.94, 8.19], [7.48, 8.4, 9.33], [6.12, 6.35, 10.54], [6.13, 8.82, 11.59], [7.49, 6.77, 12.88], [6.13, 8.82, 14.18], [6.12, 6.35, 15.22], [7.48, 8.4, 16.43], [4.76, 5.94, 17.57], [6.12, 7.99, 18.75], [6.12, 5.53, 19.89], [7.49, 7.58, 21.05], [4.76, 5.13, 22.2], [6.12, 7.18, 23.42], [7.48, 2.67, 2.35], [6.12, 0.62, 3.56], [8.83, 3.07, 4.7], [7.48, 1.02, 5.87], [7.48, 3.48, 7.02], [6.11, 1.43, 8.19], [8.84, 3.89, 9.33], [7.48, 1.84, 10.54], [7.46, 4.31, 11.59], [8.87, 2.24, 12.88], [7.46, 4.31, 14.17], [7.48, 1.84, 15.22], [8.84, 3.9, 16.43], [6.11, 1.43, 17.57], [7.48, 3.48, 18.75], [7.48, 1.02, 19.89], [8.84, 3.07, 21.06], [6.12, 0.62, 22.2], [7.48, 2.67, 23.42], [8.84, 7.18, 2.34], [7.48, 5.13, 3.56], [10.2, 7.58, 4.69], [8.84, 5.54, 5.87], [8.84, 8.0, 7.03], [7.49, 5.94, 8.2], [10.22, 8.4, 9.35], [8.86, 6.37, 10.55], [8.85, 8.82, 11.59], [10.24, 6.86, 12.88], [8.85, 8.82, 14.17], [8.86, 6.37, 15.21], [10.22, 8.41, 16.41], [7.49, 5.94, 17.56], [8.84, 8.0, 18.74], [8.84, 5.54, 19.9], [10.2, 7.58, 21.07], [7.48, 5.13, 22.2], [8.84, 7.18, 23.42], [10.2, 2.67, 2.35], [8.84, 0.62, 3.56], [11.55, 3.07, 4.7], [10.2, 1.02, 5.87], [10.19, 3.48, 7.02], [8.84, 1.44, 8.2], [11.55, 3.89, 9.34], [10.2, 1.84, 10.55], [10.19, 4.32, 11.6], [11.57, 2.33, 12.88], [10.19, 4.32, 14.16], [10.2, 1.83, 15.22], [11.55, 3.89, 16.43], [8.84, 1.44, 17.56], [10.19, 3.48, 18.74], [10.2, 1.02, 19.89], [11.56, 3.07, 21.06], [8.84, 0.62, 22.21], [10.2, 2.67, 23.42], [2.5, 4.34, 12.89]], "top_of_the_easiest_route_A": [[0.68, 2.23, 0.0], [2.04, 0.2, 1.29], [2.04, 0.2, 24.47], [2.04, 6.74, 0.0], [3.4, 4.71, 1.29], [3.4, 4.71, 24.47], [3.4, 2.23, 0.0], [4.76, 0.2, 1.29], [4.76, 0.2, 24.47], [4.76, 6.74, 0.0], [6.12, 4.71, 1.29], [6.12, 4.71, 24.47], [6.12, 2.23, 0.0], [7.48, 0.2, 1.29], [7.48, 0.2, 24.47], [7.48, 6.74, 0.0], [8.84, 4.71, 1.29], [8.84, 4.71, 24.47], [8.84, 2.23, 0.0], [10.2, 0.2, 1.29], [10.2, 0.2, 24.47], [2.04, 2.67, 2.35], [0.68, 0.61, 3.56], [3.4, 3.06, 4.7], [2.05, 1.01, 5.87], [2.05, 3.47, 7.04], [0.69, 1.42, 8.19], [3.42, 3.87, 9.34], [2.05, 1.82, 10.54], [3.49, 2.08, 12.86], [3.53, 4.52, 13.85], [2.05, 1.9, 15.22], [3.38, 3.92, 16.41], [0.67, 1.47, 17.58], [2.04, 3.51, 18.73], [2.04, 1.04, 19.9], [3.4, 3.08, 21.07], [0.68, 0.63, 22.21], [2.04, 2.67, 23.42], [3.4, 7.17, 2.34], [2.04, 5.12, 3.56], [4.76, 7.57, 4.7], [3.4, 5.52, 5.87], [3.41, 7.97, 7.02], [2.05, 5.92, 8.22], [4.76, 8.37, 9.32], [3.41, 6.31, 10.52], [3.42, 8.75, 11.59], [4.74, 6.72, 12.89], [3.4, 8.84, 14.19], [3.38, 6.46, 15.36], [4.76, 8.44, 16.45], [2.01, 5.98, 17.56], [3.39, 8.01, 18.76], [3.39, 5.55, 19.9], [4.76, 7.59, 21.07], [2.04, 5.14, 22.2], [3.4, 7.18, 23.42], [4.76, 2.66, 2.34], [3.4, 0.61, 3.56], [6.11, 3.06, 4.71], [4.76, 1.01, 5.87], [4.77, 3.46, 7.02], [3.4, 1.42, 8.2], [6.13, 3.86, 9.32], [4.76, 1.82, 10.53], [4.82, 4.26, 11.64], [6.15, 2.26, 12.89], [4.73, 1.92, 15.2], [6.1, 3.91, 16.42], [3.39, 1.48, 17.58], [4.75, 3.51, 18.74], [4.75, 1.04, 19.9], [6.11, 3.08, 21.06], [3.4, 0.63, 22.21], [4.76, 2.67, 23.42], [6.12, 7.18, 2.35], [4.76, 5.12, 3.56], [7.49, 7.57, 4.71], [6.12, 5.52, 5.87], [6.12, 7.97, 7.02], [4.76, 5.92, 8.2], [7.48, 8.37, 9.33], [6.12, 6.32, 10.54], [6.12, 8.78, 11.6], [7.45, 6.74, 12.91], [6.1, 8.83, 14.17], [6.1, 6.33, 15.22], [7.46, 8.41, 16.44], [4.76, 5.97, 17.57], [6.11, 8.01, 18.75], [6.11, 5.55, 19.9], [7.48, 7.59, 21.06], [4.76, 5.14, 22.2], [6.12, 7.18, 23.42], [7.48, 2.67, 2.35], [6.12, 0.61, 3.56], [8.84, 3.06, 4.7], [7.48, 1.01, 5.86], [7.49, 3.46, 7.01], [6.12, 1.4, 8.19], [8.84, 3.88, 9.33], [7.49, 1.81, 10.54], [7.48, 4.27, 11.61], [8.87, 2.23, 12.89], [7.45, 4.31, 14.18], [7.45, 1.86, 15.22], [8.83, 3.9, 16.44], [6.11, 1.46, 17.58], [7.47, 3.5, 18.74], [7.47, 1.04, 19.9], [8.83, 3.08, 21.06], [6.12, 0.63, 22.21], [7.48, 2.68, 23.42], [8.84, 7.17, 2.34], [7.48, 5.12, 3.56], [10.2, 7.57, 4.7], [8.85, 5.52, 5.86], [8.84, 7.97, 7.01], [7.49, 5.91, 8.2], [10.19, 8.38, 9.31], [8.86, 6.34, 10.53], [8.83, 8.79, 11.6], [10.11, 6.67, 12.93], [8.83, 8.82, 14.19], [8.84, 6.37, 15.24], [10.2, 8.42, 16.42], [7.48, 5.95, 17.57], [8.83, 8.01, 18.74], [8.84, 5.55, 19.9], [10.2, 7.59, 21.06], [7.48, 5.14, 22.21], [8.84, 7.18, 23.42], [10.2, 2.67, 2.35], [8.84, 0.61, 3.56], [11.56, 3.06, 4.7], [10.2, 1.01, 5.87], [10.2, 3.46, 7.02], [8.84, 1.42, 8.19], [11.56, 3.86, 9.34], [10.2, 1.83, 10.53], [10.19, 4.26, 11.6], [11.58, 2.29, 12.92], [10.2, 4.31, 14.18], [10.18, 1.83, 15.23], [11.54, 3.94, 16.45], [8.82, 1.44, 17.57], [10.19, 3.5, 18.75], [10.19, 1.04, 19.9], [11.55, 3.08, 21.07], [8.83, 0.63, 22.21], [10.19, 2.67, 23.42], [1.93, 4.0, 12.15]]}, "run_times": ["search for forms and paths on the learned potential PET-MAD, 12 runs (107 to 154 atoms): 2 to 896 s each on 8 vCPUs (AMD EPYC, Intel Xeon).", "search for forms and paths on the learned potential PET-MAD, 2 runs (153 to 155 atoms): 2,417 to 3,759 s each on 16 vCPUs (Intel Xeon).", "force constants on the learned potential PET-MAD, from which DFT's optimiser starts, 6 runs (153 to 154 atoms): 66 to 207 s each on 8 vCPUs (AMD EPYC, Intel Xeon).", "r²SCAN relaxations of forms, paths and saddles in the DFT code, 9 runs (153 to 154 atoms): 14 to 110 s each on one H100.", "r²SCAN single point, with a search for lower electronic states, in the DFT code, 14 runs (107 to 154 atoms): 42 to 86 s each on one H100.", "PBEsol stresses of the perfect crystal, for its lattice, in the DFT code (1 atoms): 5 s on 16 vCPUs (AMD EPYC).", "PBEsol single point, with a search for lower electronic states, in the DFT code, 5 runs (153 to 154 atoms): 26 to 31 s each on one H100.", "RPBE stresses of the perfect crystal, for its lattice, in the DFT code (1 atoms): 5 s on 16 vCPUs (AMD EPYC).", "RPBE single point, with a search for lower electronic states, in the DFT code, 5 runs (153 to 154 atoms): 26 to 30 s each on one H100.", "r²SCAN single point, with a search for lower electronic states, in the DFT code, 2 runs (108 to 154 atoms): 49 to 67 s each on one H200.", "PBEsol single point, with a search for lower electronic states, in the DFT code (154 atoms): 23 s on one H200.", "RPBE single point, with a search for lower electronic states, in the DFT code (154 atoms): 34 s on one H200.", "r²SCAN relaxations of forms, paths and saddles in the DFT code, 4 runs (107 to 108 atoms): 460 to 2,091 s each on 8 vCPUs (AMD EPYC 9755).", "PBEsol single point, with a search for lower electronic states, in the DFT code, 4 runs (107 to 108 atoms): 218 to 320 s each on 8 vCPUs (AMD EPYC, AMD EPYC 9755).", "RPBE single point, with a search for lower electronic states, in the DFT code, 4 runs (107 to 108 atoms): 258 to 461 s each on 8 vCPUs (AMD EPYC, AMD EPYC 9755)."]}